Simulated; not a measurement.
{"formula": "NaAlSiO4", "space_group": "Pca2_1", "property": "point defect", "of": {"defect": "B on Si's site", "site": ["Si", "4a", 0.2225, 0.0468, 0.3741]}, "method": {"name": "HSE06 supercell at one k-point, with the atoms held where r²SCAN left them after a search in PBEsol, and corrected for its size", "program": "VASP 6.6.1, with our DFT code for the band gap and the permittivities, and pydefect 0.10.1 for the correction", "known_error": "Only two deep acceptors' levels were checked, which were 0.06 and 0.13 eV deeper than measured; it binds localised holes less deeply than our study in r²SCAN, by up to 2 eV in the widest gaps."}, "notes": ["Charges from +1 to −1 were calculated, in a supercell of 112 atoms whose images lie 10.3 Å apart. There, at one mean-value k-point, away from Γ, VASP relaxed twelve defect structures with PBEsol, and then, with r²SCAN, the best at each charge that the defect held. A relaxation stops, often at its first step in the second functional, once it is predicted to gain under 4 meV more in the first or 8 meV in the second, and that gain is counted. One that runs out of steps may have up to 50 meV left. The size correction (after Kumagai and Oba) uses a static permittivity of 4.6 to 5.6 by axis. Of two sites it is on the one that is lowest at a charge of −1, by 0.03 eV in PBEsol. Its other charges were started only there, and on another site its levels may differ.", "Each charge's spin was chosen at a k-point that splits degenerate levels, and in PBEsol unless another came close there, so a higher one may be the true one. Only the nearest neighbours are listed, so longer bonds may be left out.", "The remaining notes are on the crystal's structure and ground state.", "The gap in r²SCAN is typically 20 to 30% too narrow, by our tests."], "caution": "Some of these results are doubtful; see the notes after them.", "values": {"host_band_gap_eV": 6.52, "stable_charges": [1, 0, -1], "further_charges_may_be_stable": true, "transition_levels": [{"charges": "+1/0", "above_valence_band_eV": 0.48, "below_conduction_band_eV": 6.04}, {"charges": "0/-1", "above_valence_band_eV": 2.02, "below_conduction_band_eV": 4.5}]}, "structure": {"cell": {"a": 10.259, "b": 5.16, "c": 13.999}, "sites": [["Na", "4a", 0.0243, 0.0487, 0], ["Na", "4a", 0.2123, 0.5582, 0.2476], ["Al", "4a", 0.0274, 0.9404, 0.7491], ["Al", "4a", 0.2203, 0.5472, -0.003], ["Si", "4a", 0.0312, 0.4412, 0.6224], ["Si", "4a", 0.2225, 0.0468, 0.3741], ["O", "4a", 0.0024, 0.856, 0.1515], ["O", "4a", -0.0075, 0.6241, 0.7124], ["O", "4a", 0.0575, 0.4882, 0.0296], ["O", "4a", 0.0708, 0.9875, 0.3482], ["O", "4a", 0.1837, 0.483, 0.5975], ["O", "4a", 0.1908, 0.9628, 0.7825], ["O", "4a", 0.2632, 0.8754, 0.4667], ["O", "4a", 0.2444, 0.3517, 0.3979]], "relaxed_in": "r²SCAN", "starting_structure": "a measured one from the Crystallography Open Database"}, "ground_state": {"method": "r²SCAN", "program": "our DFT code", "energy_above_hull_meV_per_atom": 0, "magnetic_order": "none"}, "notes_on_the_results": {"notes": ["VASP then ran HSE06 on three of the defect's structures and on the perfect cell, with the atoms held. Those are the states that were stable in r²SCAN or might become so, and the hybrid hasn't tested any other charge. The valence-band top is the perfect cell's highest level, moved by r²SCAN's step from its k-point to the true top, and the gap of 6.5 eV is HSE06's by our DFT code.", "As the Fermi level rises through the gap, the defect's charge goes from +1 to 0, then −1. (+1/0) lies 0.48 eV above the valence-band top and 6.04 eV below the conduction-band bottom. (0/−1) lies 2.02 eV above the valence-band top and 4.50 eV below the conduction-band bottom.", "Counting from the valence-band top, the study from r²SCAN's energies, in the same gap, has (0/−1) at 3.07 eV. That study's energy at a charge of 0 isn't plain r²SCAN's, whose self-interaction tends to spread a carrier. The trapped hole's energy is taken from its orbital, as calculated in the same structure without that carrier.", "At a charge of −1, it has 4 O at 1.48 Å, where Si had 4 O at 1.62 Å. At a charge of 0, with one unpaired electron and 93% of the atoms' spin on two O, it has 4 O at 1.43 to 1.51 Å, where Si had 4 O at 1.62 Å. At a charge of +1, with two unpaired electrons and 92% of the atoms' spin on four O, it has 4 O at 1.46 Å, where Si had 4 O at 1.62 Å.", "At a charge of +1, HSE06 leaves a force of 1.0 eV/Å, net of any in the perfect cell, on an atom, so that state might gain up to some tenths of an eV by relaxing. With self-interaction taken out, the study in r²SCAN traps a hole 3.07 eV from the valence-band top, at a charge of 0. Methods can differ by half an eV or more on such a carrier, even on one structure.", "No starting structure put a second hole into the first one's distortion, so a state with two may lie lower than any here, which would deepen its level or add one.", "In the study in r²SCAN, the last hole at a charge of +1 is bound hardly more deeply, if at all, than one that traps itself in the perfect crystal, which gains 0.91 eV with its self-interaction avoided. So it may belong or pass to the host, and that charge may not be stable. HSE06 often makes so wide a gap too narrow, by a few tenths of an eV or, in the widest, by over 2 eV, so levels may lie further from one edge or both than is given, and one just inside the true gap may be missed."]}, "run_times": {"this_property": ["Our DFT code, r²SCAN single point (56 atoms, 16 k-points): 35 s on 4 vCPUs (AMD EPYC).", "Our DFT code, HSE06 single point (56 atoms, 8 k-points): 2.1 min on 32 vCPUs (AMD EPYC).", "Our DFT code, r²SCAN single point with band energies (56 atoms, 32 k-points, bands at 4 k-points): 24 s on 16 vCPUs (AMD EPYC).", "Our DFT code, r²SCAN DFPT Γ-point phonons, permittivity and Born charges with their ground state (56 atoms, 16 k-points, further k-points of its own for the field's response): 3.6 min on 16 vCPUs (AMD EPYC).", "pydefect, finite-size charge corrections, 22 runs: 2 to 5 s each on 4 vCPUs, summing to 61 s.", "Its runs, timed or not, include those on the perfect crystal, and the semilocal search for the defect's structures."]}}